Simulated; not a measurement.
{"formula": "Nb6FeAs2", "space_group": "P-62m", "property": "magnetocrystalline anisotropy and orbital moments", "method": {"name": "r²SCAN with spin–orbit coupling, in the projected form, by second variation, summed by tetrahedra", "program": "dft", "known_error": "On 20 ferromagnetic metals in our tests, given their measured structures and orders, it had the measured easy direction for 16 and the anisotropy constant within a factor of two for 10, but another order can reverse its sign. r²SCAN has no unique form for spins that can tilt. On 60 random magnets with small cells, in the DFT code but with smearing, older PAW data and coarser k-meshes, the spin–orbit part in its multicollinear form, which we trust less, differed from the projected form's by a median of 21%, and had the other sign for 6. In the projected form, second variation came within 10% of self-consistent runs for 56 of the 58 of those that had both."}, "notes": ["The anisotropy is for 0 K, and includes the dipolar energy. We haven't tested the orbital moments against measurements.", "An element's sites are numbered as they come in the structure.", "The remaining notes are on the crystal's structure and ground state.", "r²SCAN puts the magnetic metals Cr, Fe and Co too low in energy beside many of their compounds, so one that has been made can seem unstable, most of all where that element is among its competing phases.", "r²SCAN can give a metal moments that are too large, or that the real one lacks, and can choose the wrong order."], "values": {"anisotropy_constant_MJ_per_m3": 0.17, "anisotropy_energy_meV_per_magnetic_atom": 0.16, "easy_axis": "c", "direction_is_clear_of_the_k_point_error": true, "orbital_moments_μB": {"spins along c": {"Nb1": 0.003, "Fe": 0.026}, "spins along a": {"Nb1": 0.001, "Fe": 0.025}}}, "structure": {"cell": {"a": 7.075, "c": 3.44}, "sites": [["Nb", "3f", 0.413, 0, 0], ["Nb", "3g", 0.7512, 0, 0.5], ["Fe", "1a", 0, 0, 0], ["As", "2d", "1/3", "2/3", 0.5]], "relaxed_in": "r²SCAN", "starting_structure": "a calculated one from the Alexandria database"}, "ground_state": {"method": "r²SCAN", "program": "dft", "energy_above_hull_meV_per_atom": 65, "magnetic_order": "antiferromagnetic"}, "notes_on_the_results": {"notes": ["In the calculated order, spins are opposed in all of the Fe–Fe pairs at 3.44 Å. The real crystal's pattern can be another.", "Spin–orbit coupling is added to the collinear state by second variation. In r²SCAN the spin moments within atomic spheres are Fe ±1.07 μB.", "The easy axis is c. Spins at right angles to it, along a, cost 0.158 meV per magnetic atom more, so K = 0.170 MJ/m³, to within about 0.018 from the k-points and how they are summed.", "In meV per magnetic atom, the energy along a less that along c is made of +0.133 from spin–orbit coupling in second variation with smearing, +0.030 from removing the smearing and −0.004 from the dipolar fields between the atoms (without a sample's shape). Half the change in each element's spin–orbit energy is Nb +0.099, Fe +0.021, As +0.009. That splits what two elements cause together equally between them, and would add up to the first part if second order were exact.", "Orbital moments are means over a site's atoms, projected on orthogonalised (Löwdin) atomic orbitals, in second variation, and positive where parallel to the atom's spin.", "The dipolar part is summed over the spin density of the run without spin–orbit coupling. It leaves out each atom's field on itself, taking an atom to be all the points that lie nearest to it.", "In its projected form, r²SCAN sees the spin density only along the direction that is being tested, so a tilt of the spins away from that direction has no exchange field.", "The finest k-mesh has 1,296 points. The directions' energies are summed on it by tetrahedra, which have no smearing but converge more slowly with the k-mesh. The density, the spin and orbital moments and the elements' shares have a Gaussian smearing of 0.1 eV. The PAW data and the cutoff, of 561 eV, are the defaults of the DFT code."]}, "run_times": {"this_property": ["r²SCAN single point (18 atoms, 162 k-points, spin-polarised): 1.9 min on 8 vCPUs (Intel Xeon).", "NumPy and SciPy, dipolar sum over the spin density: 18 s on 8 vCPUs (Intel Xeon).", "r²SCAN single point with force-theorem magnetic anisotropy, continued from the converged state (18 atoms, 162 k-points, 1,296-point k-mesh for the non-self-consistent bands, spin-polarised): 13 min on 8 vCPUs (Intel Xeon).", "Together these used 2.0 vCPU-hours."]}}